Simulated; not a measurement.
{"formula": "CaV2O6", "space_group": "C2/m", "property": "lattice thermal conductivity", "of": {"temperature_K": 300}, "method": {"name": "the phonons' Boltzmann equation with three-phonon, four-phonon and isotope scattering, and wave-like tunnelling between branches, on forces from r²SCAN", "program": "The DFT code, phono3py 4.13 and FourPhonon 1.3, with our own scripts for the force constants", "known_error": "In our test of r²SCAN near 300 K on 44 crystals that are bonded in three dimensions, it lay typically 13% above single crystals' measured values and 50% above polycrystals', and one in ten was off by a factor of 2."}, "notes": ["The crystal is taken as perfectly ordered, and any mixing of its elements on one kind of site, as in a solid solution, would usually lower the conductivity, and greatly if their masses differ widely.", "The conductivity is a mean over directions, for the perfect lattice as it is at 0 K, whether or not that survives to this temperature.", "The force constants were fitted to the forces in 158 randomly displaced supercells, with Born charges found by perturbation theory with r²SCAN.", "The strongest bonds set the cubic forces' share, which says little of a loosely held atom.", "The carriers' medians are weighted by the heat that each mode carries, and that of the free path needn't be the product of the other two. These medians follow whichever modes still carry the heat, so more scattering can raise them.", "The carriers' speed along a direction is only its part that way, and the figures that name no direction are of the mean.", "Branches are counted from the lowest at each wavevector.", "The phonons' mesh has 1,050 wavevectors, and a listed mode's share of the heat is that of all its equivalent wavevectors together. The modes nearest Γ also stand for the longer waves that the mesh misses, so their shares, and those of the lowest frequencies, depend on the mesh. The four-phonon rates are sampled at random, so the lifetime and share of a mode that is scattered mostly that way can be far off.", "Tunnelling between branches is in the conductivity, and is left out of the shares of the heat and of the medians. Tunnelling isn't calculated again for any figure in grains, with one isotope or without four-phonon scattering.", "The grains' walls are taken to scatter every phonon.", "Wavevectors q are in the reciprocal axes of the conventional cell.", "The remaining notes are on the crystal's structure and ground state.", "In our tests on thirteen oxides of pentavalent V, the gap in r²SCAN was from 13% narrower than the measured one to 30% wider, and more often wider."], "caution": "The crystal's structure or ground state is in some doubt; see the notes after the results.", "values": {"conductivity_W_per_m_K": 4.1, "conductivity_by_axis_W_per_m_K": {"a": 2.1, "b": 6.7, "c": 3.5}, "principal_conductivities_W_per_m_K": [1.9, 3.6, 6.7], "isotopically_pure_conductivity_W_per_m_K": 4.1, "conductivity_in_100_nm_grains_W_per_m_K": 3.4, "lattice_thermal_diffusivity_mm2_per_s": 1.9, "isochoric_heat_capacity_MJ_per_m3_K": 2.13, "heat_carriers": {"median_free_path_nm": 6.2, "median_speed_km_per_s": 3.3, "median_lifetime_ps": 2.0, "percent_of_heat_capacity_that_carries_half_the_heat": 3.0}, "heat_carriers_along_the_best_direction": {"median_speed_km_per_s": 3.2, "median_lifetime_ps": 1.2, "percent_of_heat_capacity_that_carries_half_the_heat": 3.4}, "heat_carriers_along_the_worst_direction": {"median_speed_km_per_s": 1.8, "median_lifetime_ps": 2.6, "percent_of_heat_capacity_that_carries_half_the_heat": 0.88}, "frequency_below_which_heat_is_carried_cm-1": {"50%": 80, "90%": 385}, "percent_of_heat_by_frequency_cm-1": {"0 to 100": 57, "100 to 200": 15, "200 to 300": 11, "300 to 400": 7, "400 to 500": 0, "500 to 600": 3, "600 to 700": 3, "over 700": 3}, "percent_of_heat_by_branch": {"1": 16, "2": 27, "3": 15, "4": 4, "5": 3, "6": 3, "7 to 27": 33}, "modes_that_carry_the_most_heat": [{"branch": 2, "at": "q = (1/5, 0, 0)", "equivalent_wavevectors": 2, "frequency_cm-1": 21, "speed_km_per_s": 4.1, "lifetime_ps": 46, "percent_of_heat": 2.4}, {"branch": 2, "at": "q = (0, 0, 1/7)", "equivalent_wavevectors": 2, "frequency_cm-1": 30, "speed_km_per_s": 4.5, "lifetime_ps": 29, "percent_of_heat": 1.9}, {"branch": 2, "at": "q = (1/5, 0, −1/7)", "equivalent_wavevectors": 2, "frequency_cm-1": 20, "speed_km_per_s": 3.2, "lifetime_ps": 57, "percent_of_heat": 1.8}, {"branch": 3, "at": "q = (1/5, 0, 0)", "equivalent_wavevectors": 2, "frequency_cm-1": 22, "speed_km_per_s": 5.1, "lifetime_ps": 21, "percent_of_heat": 1.7}, {"branch": 2, "at": "q = (1/5, 1/15, 0)", "equivalent_wavevectors": 4, "frequency_cm-1": 30, "speed_km_per_s": 4.5, "lifetime_ps": 15, "percent_of_heat": 1.7}, {"branch": 2, "at": "q = (0, 1/15, 0)", "equivalent_wavevectors": 2, "frequency_cm-1": 29, "speed_km_per_s": 4.8, "lifetime_ps": 26, "percent_of_heat": 1.7}, {"branch": 2, "at": "q = (0, 1/15, 1/7)", "equivalent_wavevectors": 4, "frequency_cm-1": 34, "speed_km_per_s": 4.5, "lifetime_ps": 14, "percent_of_heat": 1.4}, {"branch": 1, "at": "q = (0, 1/15, 0)", "equivalent_wavevectors": 2, "frequency_cm-1": 13, "speed_km_per_s": 2.2, "lifetime_ps": 90, "percent_of_heat": 1.3}], "heat_capacity_weighted_anharmonic_linewidth_percent_of_frequency": 3.7, "cubic_forces_at_classical_thermal_displacements_percent_of_harmonic": 15, "four_phonon_percent_of_heat_carrying_phonons_scattering": 22, "tunnelling_percent_of_conductivity": 11}, "structure": {"cell": {"a": 10.114, "b": 3.636, "c": 7.132, "beta": 103.49}, "sites": [["Ca", "2a", 0, 0, 0], ["V", "4i", 0.2363, 0, 0.6712], ["O", "4i", 0.0903, 0, 0.7284], ["O", "4i", 0.246, 0, 0.3964], ["O", "4i", 0.3601, 0, 0.8739]], "relaxed_in": "r²SCAN", "starting_structure": "a calculated one from the Materials Project"}, "ground_state": {"method": "r²SCAN", "program": "dft", "energy_above_hull_meV_per_atom": 0, "magnetic_order": "none"}, "notes_on_the_results": {"notes": ["The direction of the lowest principal value lies 6° from the normal to b and c.", "The conductivity would be 32% higher without four-phonon scattering, and 1% lower in the relaxation-time approximation.", "Our own correction for the longest sound waves, which phono3py's mesh samples poorly, gives 9% of the conductivity.", "A separate calculation of its harmonic spectrum, by frozen waves, found no imaginary mode at its own wavevectors.", "The remaining notes are on the crystal's structure and ground state.", "Only estimates put some other structures of this formula higher, so one may still be lower. They rest partly on a stored DFT result in the DFT code's r²SCAN, and partly on a structure that a learned potential relaxed, and DFT didn't."]}, "run_times": {"this_property": ["Drawing of randomly displaced supercells: 1 s on 4 vCPUs (AMD EPYC).", "r²SCAN single point, 160 runs: from 11 s (27 atoms, 2×2×2 k-mesh) to 76 s (45 atoms, 8 k-points) on 4 vCPUs, summing to 77 min.", "r²SCAN single point, 2 runs (45 atoms, 12 k-points): 12 to 13 s each on 16 vCPUs (AMD EPYC).", "r²SCAN DFPT permittivity and Born charges with their ground state (9 atoms, 100 k-points): 2.3 min on 16 vCPUs (Intel Xeon).", "phono3py and FourPhonon, phonon Boltzmann transport with three-phonon scattering and randomly sampled four-phonon processes, after a fit of force constants to given forces (9 atoms, 1,050 three-phonon q-points): 4.6 min on 16 vCPUs (AMD EPYC).", "Together these used 7.1 vCPU-hours."]}}